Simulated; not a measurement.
{"formula": "Rb6PaO6", "space_group": "R-3", "property": "band gap", "method": {"name": "HSE06, without phonons or spin–orbit coupling", "program": "The DFT code, with its own PAW data", "known_error": "We have no test on such magnets, and in our tests on 44 magnetic insulators of 3d metals HSE06 missed the measured gap by 0.7 eV on average."}, "notes": ["Spin–orbit coupling, which is left out, may narrow this gap, as it does those of UO₃'s forms by 0.4 to 1.0 eV (Wei et al., 2025).", "Without it, HSE06's gaps for four of those are 0.3 to 1.3 eV wider than the measured ones.", "HSE06 with spin–orbit coupling isn't set up here for magnets.", "The remaining notes are on the crystal's structure and ground state.", "Few compounds of Pa have been made, so a missing competing phase is likelier than usual.", "Without a U, r²SCAN can turn an insulating oxide or halide with moments into a metal.", "r²SCAN can give a metal moments that are too large, or that the real one lacks, and can choose the wrong order."], "caution": "The crystal's structure or ground state is in some doubt; see the notes after the results.", "structure": {"cell": {"a": 10.595, "c": 8.873}, "sites": [["Rb", "18f", 0.0459, 0.2553, 0.6651], ["Pa", "3a", 0, 0, 0], ["O", "18f", 0.0357, 0.1842, 0.1403]], "relaxed_in": "r²SCAN", "starting_structure": "a guess, made by putting other elements into another crystal's structure, and relaxing or resizing it with learned potentials"}, "values": {"band_gap_eV": 0.6, "gap_type": null, "least_direct_gap_eV": null, "band_gap_with_spin_orbit_eV": null, "sizes_of_the_largest_moments_within_atomic_spheres_μB": {"O": 0.36}}, "ground_state": {"method": "r²SCAN", "program": "dft", "energy_above_hull_meV_per_atom": 18, "band_gap_eV": 0.0, "band_gap_with_spin_orbit_eV": 0.0, "magnetic_order": "ferromagnetic", "kind_of_order_is_decided_in_this_method": false}, "notes_on_the_results": {"notes": ["By itself the majority spin has a gap of 3.33 eV, and the minority spin one of 0.60.", "The band edges were sought over the whole zone, but the least direct gap wasn't.", "HSE06's state is the lowest that the DFT code found in a search among other orbitals, spin states and valences, in the ground state's cell and magnetic order.", "It lies 12 meV per atom below the state that HSE06 reaches without a search, which has no gap.", "Atoms of O whose moments are alike in size in r²SCAN, at about 0.15 μB, have from 0.05 to 0.36 μB in it.", "Its electrons have less symmetry than the structure, which wasn't relaxed in that state.", "A distortion would probably widen the gap.", "The search can miss a lower state, and doesn't try orders of the charges or orbitals that need a larger cell.", "The gap is from a k-mesh of 64 points, and changes by under 1% on one of 216.", "The structure was relaxed as a metal's, since r²SCAN leaves it no gap.", "The remaining notes are on the crystal's structure and ground state.", "The magnetic order is undecided, since a rougher run with opposed spins, which are slight within the atomic spheres, ended near or below parallel spins and wasn't followed up.", "The ground state's Fermi level lies about 0.1 eV below a gap of about 2.4 eV, with 1 hole between them for every 13 atoms.", "Spin–orbit coupling takes the ground state's density of states at the Fermi level from 0.76 to 0.48 per eV per atom. So large a change may come from a sharp peak, and is then unreliable."]}, "run_times": {"this_property": ["HSE06 single point (13 atoms, 4×4×4 k-mesh, spin-polarised): 31 s on 16 vCPUs (Intel Xeon).", "HSE06 search for a lower state of the electrons (13 atoms, 4×4×4 k-mesh, spin-polarised): 4.7 min on 16 vCPUs (Intel Xeon).", "HSE06 single point with a search for the band edges (13 atoms, 4×4×4 k-mesh, spin-polarised): 41 s on 16 vCPUs (Intel Xeon).", "HSE06 single point with a search for the band edges, on a denser k-mesh (13 atoms, 6×6×6 k-mesh, spin-polarised): 2.2 min on 16 vCPUs (Intel Xeon).", "Together these used 2.2 vCPU-hours."]}}